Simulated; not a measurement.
{"formula": "Rb2Zn3Se4", "space_group": "Ibam", "property": "refractive index and optical absorption", "method": {"name": "r²SCAN+rVV10 by independent particles, moved to HSE06's gap, without excitons, local fields, phonons or spin–orbit coupling", "program": "dft", "known_error": "In our tests on 54 crystals with direct gaps over 1.2 eV, it missed the refractive index measured below the gap by 3% on average, while Abbe numbers were about a quarter too high, and absorption near the edge was often only half the measured."}, "notes": ["The onsets share the error of HSE06's gap. In our tests on 150 semiconductors to which it gave 1 to 4 eV, HSE06 missed the measured gap by 0.3 eV on average, and was up to about 1 eV too narrow in ionic ones.", "The remaining notes are on the crystal's structure and ground state.", "The gap in r²SCAN+rVV10 is typically 20 to 30% too narrow, by our tests."], "caution": "Some of these results are doubtful; see the notes after them.", "structure": {"cell": {"a": 5.91, "b": 11.535, "c": 13.903}, "sites": [["Rb", "8j", 0.2321, 0.3782, 0], ["Zn", "4a", 0, 0, 0.25], ["Zn", "8g", 0, 0.2717, 0.25], ["Se", "16k", 0.2257, 0.1308, 0.1473]], "relaxed_in": "r²SCAN+rVV10", "starting_structure": "a guess, made by putting other elements into another crystal's structure, and relaxing or resizing it with learned potentials"}, "values": {"refractive_index_at_long_wavelengths": 2.24, "electronic_permittivity": 5.01, "refractive_index_at_589_nm": 2.35, "refractive_index_at_589_nm_by_polarisation": {"along a": 2.37, "along b": 2.37, "along c": 2.31}, "birefringence_at_long_wavelengths": 0.049, "birefringence_at_589_nm": 0.059, "abbe_number": 15, "onset_of_direct_absorption_at_1_per_μm_eV": 3.24, "onset_above_band_gap_eV": 0.04, "onset_of_direct_absorption_at_10_per_μm_eV": 4.12, "direct_absorption_at_589_nm_per_μm": 0, "efficiency_of_an_ideal_solar_cell_0.5_μm_thick_by_direct_absorption_percent": 2.6}, "ground_state": {"method": "r²SCAN+rVV10", "program": "dft", "energy_above_hull_meV_per_atom": 0, "magnetic_order": "none"}, "notes_on_the_results": {"notes": ["Every transition is moved up by 0.49 eV, which makes the least direct gap 3.20 eV, as in HSE06. That is also its band gap.", "The transition across r²SCAN+rVV10's least direct gap, at Γ, is allowed: its Kane energy 2|p|²/m is 6.67 eV, as a mean over polarisations (0.00 along a, 9.9 along b and 10 along c). That is summed over the 2 transitions within about 0.03 eV of the lowest. Another strong transition lies only 0.04 eV higher, and isn't counted.", "The polarisations' onsets lie close together: their spread, from where one reaches 1 per μm to where all do, is 0.05 eV.", "Up to 10 eV, the mean ε₂, smoothed by 0.1 eV, has peaks of 7.9 at 5.3 eV, 9.1 at 6.2 eV and 7.6 at 7.3 eV.", "Sunlight (AM1.5G) offers 1.1 mA/cm² above the band gap of 3.20 eV, of which a film 500 nm thick on a mirror, with no reflection at its front, absorbs 1.0. With only the radiative loss of a perfect absorber with that gap, a film's efficiency would be 2.6%.", "Spin–orbit coupling, which is left out, narrows the least direct gap by 0.14 eV, and may move the onsets by as much."]}, "run_times": {"this_property": ["HSE06 single point with band energies (18 atoms, 24 k-points, bands at 2 k-points): 23 s on 16 vCPUs (AMD EPYC).", "r²SCAN+rVV10 single point with independent-particle optics (18 atoms, 45 k-points, 204 bands, k·p interpolation between the k-points): 3.9 min on 4 vCPUs (Intel Xeon).", "r²SCAN+rVV10 single point with independent-particle optics (18 atoms, 45 k-points, 1 k-point for the optics, 38 empty bands): 94 s on 4 vCPUs (Intel Xeon).", "Together these used 28 vCPU-minutes."]}}